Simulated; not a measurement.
{"material": "amorphous SiO₂/largely crystalline HfO₂ with an oxide layer of 50% Dy and 50% Sr", "family": "dipole layers between amorphous silica and largely crystalline hafnia", "design": {"dopant": "Dy", "codopant": "Sr", "share": 50}, "added_cations_1e14_per_cm2": {"Dy": 3.63, "Sr": 3.63}, "method": "Learned potentials made this structure. NEP89 quenched the two films, and PET-MAD relaxed them, and then, with every mass set to 25 u, melted the middle of the stack at 5000 K, held it at 3200 K for 4.5 ps, cooled it to 1400 K in 9 ps and then to 100 K, and relaxed it. r²SCAN in our DFT code at 500 eV (PAW, Γ point, dipole correction) then relaxed it for up to 12 steps, towards 0.12 eV/Å. Atoms tagged 0 stayed where the potentials put them, and those tagged 2 moved as one body. The undoped stacks' and crystalline oxides' values were calculated beforehand in our DFT code, with the same PAW files. A threshold shift is the vacuum step of a blank, which is the same stack with a layer of HfO₂, less this stack's. The learned potential is poor for open 4f shells, so it melted Y in place of Dy, and only the DFT relaxation tells the two apart. There Dy is trivalent, with its 4f electrons held in the core, so their levels are left out of the gap.", "check_against_measurements": "This method missed its check: for six elements, differences between mean shifts were 0.32 V off, where 0.25 was allowed and predicting no change gives 0.44. That supports a large change's direction, and not its size. The other quantities are unchecked. Measured with Dy alone, in other stacks: about −0.25 V from a 1 nm cap, of which an unknown share reached the interface (Van Elshocht et al., Journal of Vacuum Science and Technology B 27, 209, 2009). Measured with Sr alone, in other stacks: the most negative of five caps of unknown dose (Kirsch et al., Applied Physics Letters, 2008), whose shifts were 0.25 to 0.6 V in size (Sivasubramani et al., VLSI Symposium 2007).", "limits": "There is no silicon channel, gate metal or fixed charge, and the layer was put at the interface by hand. The potentials have no explicit long-range electrostatics. PET-MAD's energies favour large dipoles more than r²SCAN's do, so it probably exaggerates differences between layers. The slab's free faces can set its gap. The melt's height is fixed by an assumed volume for each oxide, which the added thickness mostly repeats.", "note": "This is one small glass. Its step scatters from glass to glass by 0.6 to 1.2 V, depending on the layer, so only the mean of many is a prediction. A state's shares are as our DFT code divides it among the atoms, and another division would give other shares.", "caution": "Some of these results are doubtful; see the notes after them.", "zero_of_the_shifts": "The blank only adds HfO₂ to HfO₂, which should shift nothing, yet its vacuum step lies 0.26 ± 0.05 V from that of the stack with no layer, for an unknown cause. So the zero of these shifts is unsure by about that much, and those from the blank were mostly more negative than the measured ones.", "threshold_shift_of_all_cells_V": {"mean": -0.905, "standard_error": 0.085, "cells": 127, "mean_from_the_stack_with_no_layer": -0.65}, "r2SCAN": {"vacuum_step_hafnia_less_silica_eV": -2.739, "slab_gap_eV": 2.812, "highest_filled_state_shares": {"O": 0.95, "Si": 0.03, "Hf": 0.0, "Sr": 0.0, "Dy": 0.02}, "lowest_empty_state_shares": {"O": 0.47, "Si": 0.0, "Hf": 0.53, "Sr": 0.0, "Dy": 0.0}, "threshold_shift_V": 1.649, "largest_force_left_eV_per_angstrom": 0.446, "dopants": {"Dy": {"effective_coordination_number": 5.15, "oxygen_bond_angstrom": 2.274, "share_of_its_oxygens_on_Si": 0.6, "share_of_its_oxygens_on_Hf": 0.5}, "Sr": {"effective_coordination_number": 5.39, "oxygen_bond_angstrom": 2.582, "share_of_its_oxygens_on_Si": 0.71, "share_of_its_oxygens_on_Hf": 0.33}}, "Si_O_Si_bridges": 39, "oxygens_on_one_Si": 18, "O_O_bonds": 0}, "structure_from_the_learned_potentials": {"cell_angstrom": [10.5, 10.5, 29.0], "elements": "O O O Si O O Si Si O O O O O O Si O O Si Si O O O Si O O Si Si Si Si O O O Si Si O O O O O O O O O Si O Si O O O O O O Si Si Si O Si O Si O Si O O Si O Si Si O O O O O O O Hf Hf O O O Hf O O O Hf O Hf Hf O O O O Hf O Hf O O Hf O Hf O Hf O O Hf O Hf O O O O O O Hf O O O O Hf Hf Hf O O O O O Hf O Hf O O O Hf Hf Hf O O Hf O Hf O O O O O O O Sr Sr O Dy Dy Dy Sr O Sr O O O O O Dy O", "tags": "010101000100110001111001111100000010100001110011001100111000000011110011212111122111122221111111211112222122122221112211222111121211211221221121111111111111111111", "positions_angstrom": [[1.491, 1.993, 8.648], [2.002, 4.288, 9.931], [9.067, 2.102, 5.142], [8.159, 6.414, 13.063], [9.126, 8.83, 7.3], [0.894, 6.184, 11.463], [10.117, 4.784, 8.024], [3.852, 3.66, 6.311], [1.049, 8.034, 7.367], [8.82, 6.678, 11.538], [8.272, 7.332, 5.3], [5.706, 0.946, 7.869], [7.574, 2.046, 9.63], [0.309, 10.102, 8.879], [5.2, 6.271, 6.926], [8.322, 10.027, 5.105], [3.523, 3.583, 7.872], [0.839, 0.904, 9.655], [1.992, 4.909, 11.429], [0.102, 1.433, 16.961], [6.593, 9.204, 12.084], [2.605, 4.09, 5.399], [10.39, 8.672, 8.303], [2.001, 0.432, 10.724], [9.087, 5.378, 13.918], [8.594, 2.119, 10.93], [5.875, 9.559, 10.703], [9.349, 2.44, 17.279], [1.323, 4.971, 5.774], [8.034, 4.657, 5.496], [4.728, 7.453, 5.92], [4.507, 6.543, 8.373], [7.152, 0.854, 8.621], [3.943, 8.838, 6.216], [2.577, 7.76, 9.956], [4.949, 4.838, 6.222], [9.969, 5.054, 9.591], [9.481, 3.463, 7.32], [6.614, 1.457, 5.424], [8.233, 0.871, 7.402], [0.058, 4.29, 5.034], [7.045, 10.064, 9.632], [3.32, 1.665, 12.643], [3.857, 7.874, 9.064], [1.112, 4.947, 7.402], [1.286, 8.006, 5.754], [10.051, 1.48, 10.409], [3.708, 2.336, 10.097], [4.82, 10.1, 5.789], [6.773, 6.34, 7.187], [8.698, 3.591, 11.521], [10.065, 7.762, 9.639], [9.26, 3.594, 5.703], [5.319, 1.043, 6.279], [2.662, 3.08, 9.107], [8.405, 7.886, 13.779], [3.443, 1.141, 11.139], [9.29, 6.03, 7.385], [9.034, 8.709, 5.676], [0.013, 8.662, 5.026], [8.076, 6.075, 6.303], [2.578, 8.879, 5.366], [1.52, 6.485, 5.277], [8.101, 0.973, 5.779], [4.657, 0.099, 11.038], [10.049, 6.364, 10.537], [4.51, 7.393, 15.509], [6.648, 5.915, 12.98], [3.565, 8.89, 7.795], [4.25, 2.17, 5.883], [5.129, 8.332, 10.004], [8.083, 0.537, 15.08], [6.823, 5.335, 23.267], [6.126, 3.44, 19.9], [4.111, 5.572, 23.367], [4.218, 9.968, 19.44], [5.561, 3.141, 17.031], [4.784, 0.688, 17.871], [1.428, 5.441, 17.299], [4.227, 1.67, 23.407], [8.135, 0.221, 23.409], [1.438, 3.84, 12.491], [2.277, 10.128, 18.104], [0.485, 8.979, 18.347], [6.469, 3.154, 14.326], [6.892, 7.263, 22.581], [1.329, 3.528, 21.798], [5.189, 7.285, 23.8], [10.408, 3.453, 23.387], [10.5, 0.164, 19.375], [5.282, 0.441, 15.235], [0.442, 5.242, 19.038], [0.154, 7.317, 19.522], [2.013, 2.511, 13.864], [8.272, 1.254, 21.04], [2.21, 0.802, 15.128], [9.485, 9.043, 23.202], [2.424, 6.366, 20.402], [4.329, 6.327, 19.68], [8.997, 5.689, 18.447], [1.365, 1.817, 18.732], [7.951, 8.021, 23.974], [8.238, 6.146, 21.436], [9.101, 5.072, 22.961], [5.618, 1.919, 21.974], [4.673, 2.629, 18.746], [2.641, 2.079, 22.325], [4.821, 5.36, 21.552], [0.354, 1.774, 21.274], [2.257, 4.985, 22.804], [2.906, 10.462, 23.566], [8.41, 8.976, 21.492], [6.313, 3.841, 21.819], [8.702, 8.875, 18.596], [3.226, 9.529, 21.212], [1.639, 3.65, 19.802], [10.184, 6.732, 23.447], [4.1, 8.899, 23.036], [8.349, 7.134, 19.604], [8.315, 0.2, 19.318], [4.558, 3.62, 23.882], [5.419, 10.48, 23.527], [7.946, 3.26, 22.866], [3.52, 8.604, 15.973], [4.036, 4.657, 18.648], [3.095, 4.521, 16.776], [6.444, 6.618, 19.322], [9.312, 1.764, 22.744], [2.788, 2.607, 17.487], [0.133, 0.315, 23.354], [8.095, 1.506, 17.874], [6.64, 1.882, 15.769], [6.755, 0.08, 21.901], [3.567, 0.032, 16.293], [3.161, 1.358, 19.82], [2.804, 7.313, 23.262], [1.614, 0.183, 21.833], [10.139, 3.269, 18.462], [1.22, 6.79, 22.055], [5.725, 8.734, 21.634], [4.145, 8.116, 18.882], [0.0, 5.112, 21.308], [0.762, 8.759, 22.17], [6.314, 10.462, 19.841], [3.093, 3.931, 14.856], [0.091, 2.09, 14.076], [9.148, 9.405, 11.684], [2.672, 8.165, 12.198], [8.521, 3.248, 16.155], [6.808, 9.388, 14.262], [10.475, 0.079, 14.988], [4.829, 4.961, 13.41], [0.151, 7.103, 14.748], [4.449, 5.998, 16.405], [6.914, 5.276, 17.032], [3.991, 6.939, 14.04], [8.251, 1.162, 12.191], [0.506, 9.112, 13.429], [0.127, 8.821, 16.48], [3.434, 5.441, 11.872], [8.694, 3.157, 13.615], [6.053, 7.839, 15.583]]}, "structure_after_r2SCAN": {"cell_angstrom": [10.5, 10.5, 29.0], "elements": "O O O Si O O Si Si O O O O O O Si O O Si Si O O O Si O O Si Si Si Si O O O Si Si O O O O O O O O O Si O Si O O O O O O Si Si Si O Si O Si O Si O O Si O Si Si O O O O O O O Hf Hf O O O Hf O O O Hf O Hf Hf O O O O Hf O Hf O O Hf O Hf O Hf O O Hf O Hf O O O O O O Hf O O O O Hf Hf Hf O O O O O Hf O Hf O O O Hf Hf Hf O O Hf O Hf O O O O O O O Sr Sr O Dy Dy Dy Sr O Sr O O O O O Dy O", "tags": "010101000100110001111001111100000010100001110011001100111000000011110011212111122111122221111111211112222122122221112211222111121211211221221121111111111111111111", "positions_angstrom": [[1.491, 1.993, 8.648], [2.062, 4.406, 9.879], [9.067, 2.102, 5.142], [8.129, 6.303, 13.024], [9.126, 8.83, 7.3], [0.788, 6.154, 11.486], [10.117, 4.784, 8.024], [3.852, 3.66, 6.311], [1.049, 8.034, 7.367], [8.728, 6.682, 11.504], [8.272, 7.332, 5.3], [5.706, 0.946, 7.869], [7.586, 2.046, 9.612], [0.282, 10.107, 8.872], [5.2, 6.271, 6.926], [8.322, 10.027, 5.105], [3.523, 3.583, 7.872], [0.836, 0.896, 9.642], [1.882, 4.886, 11.419], [-0.21, 1.458, 16.904], [6.558, 9.193, 12.058], [2.605, 4.09, 5.399], [10.39, 8.672, 8.303], [2.016, 0.374, 10.665], [9.153, 5.33, 13.83], [8.606, 2.134, 10.902], [5.838, 9.569, 10.683], [9.014, 2.448, 17.187], [1.323, 4.971, 5.774], [8.034, 4.657, 5.496], [4.728, 7.453, 5.92], [4.507, 6.543, 8.373], [7.152, 0.854, 8.621], [3.943, 8.838, 6.216], [2.519, 7.692, 9.909], [4.949, 4.838, 6.222], [9.946, 5.044, 9.589], [9.481, 3.463, 7.32], [6.614, 1.457, 5.424], [8.233, 0.871, 7.402], [0.058, 4.29, 5.034], [7.03, 10.048, 9.621], [3.195, 1.495, 12.682], [3.815, 7.854, 9.045], [1.112, 4.947, 7.402], [1.286, 8.006, 5.754], [10.064, 1.466, 10.43], [3.633, 2.397, 10.178], [4.82, 10.1, 5.789], [6.773, 6.34, 7.187], [8.692, 3.615, 11.465], [10.036, 7.767, 9.643], [9.26, 3.594, 5.703], [5.319, 1.043, 6.279], [2.644, 3.115, 9.108], [8.206, 7.751, 13.812], [3.414, 1.129, 11.142], [9.29, 6.03, 7.385], [9.034, 8.709, 5.676], [0.013, 8.662, 5.026], [8.076, 6.075, 6.303], [2.578, 8.879, 5.366], [1.52, 6.485, 5.277], [8.101, 0.973, 5.779], [4.696, 0.184, 10.989], [9.977, 6.362, 10.522], [4.433, 7.39, 15.379], [6.688, 5.611, 12.979], [3.565, 8.89, 7.795], [4.25, 2.17, 5.883], [5.033, 8.35, 10.039], [7.772, 0.384, 14.996], [6.429, 5.368, 23.159], [5.661, 3.494, 19.794], [3.717, 5.605, 23.259], [3.794, 9.945, 19.345], [5.314, 2.993, 16.938], [4.325, 0.664, 17.778], [1.08, 5.539, 17.186], [3.833, 1.702, 23.298], [7.741, 0.253, 23.301], [1.328, 3.636, 12.259], [1.995, 9.933, 18.006], [0.151, 8.986, 18.291], [6.154, 3.028, 14.202], [6.498, 7.295, 22.472], [0.934, 3.561, 21.69], [4.795, 7.318, 23.692], [10.014, 3.485, 23.278], [10.184, 0.183, 19.308], [4.991, 0.245, 15.199], [0.114, 5.305, 18.953], [-0.208, 7.342, 19.506], [1.76, 2.4, 13.741], [7.888, 1.284, 20.94], [1.928, 0.716, 15.111], [9.091, 9.076, 23.094], [2.017, 6.295, 20.256], [3.969, 6.311, 19.574], [8.652, 5.728, 18.366], [0.961, 1.89, 18.666], [7.557, 8.053, 23.865], [7.844, 6.178, 21.328], [8.707, 5.105, 22.853], [5.224, 1.952, 21.865], [4.292, 2.617, 18.547], [2.247, 2.112, 22.217], [4.427, 5.392, 21.444], [-0.044, 1.826, 21.166], [1.862, 5.018, 22.696], [2.511, 10.494, 23.458], [8.016, 9.009, 21.384], [5.919, 3.874, 21.711], [8.366, 8.894, 18.514], [2.808, 9.51, 21.117], [1.294, 3.703, 19.704], [9.79, 6.765, 23.338], [3.706, 8.932, 22.928], [7.977, 7.161, 19.502], [7.949, 0.199, 19.234], [4.164, 3.652, 23.773], [5.025, 10.513, 23.419], [7.552, 3.292, 22.757], [3.197, 8.362, 15.816], [3.849, 4.817, 18.293], [2.691, 4.567, 16.595], [6.08, 6.608, 19.28], [8.918, 1.797, 22.635], [2.432, 2.744, 17.463], [-0.261, 0.347, 23.246], [7.786, 1.489, 17.782], [6.343, 1.739, 15.606], [6.361, 0.112, 21.793], [3.252, -0.178, 16.178], [2.672, 1.301, 19.73], [2.41, 7.345, 23.154], [1.22, 0.216, 21.725], [9.772, 3.32, 18.369], [0.826, 6.823, 21.947], [5.331, 8.766, 21.525], [3.814, 8.082, 18.796], [-0.401, 5.129, 21.204], [0.368, 8.792, 22.061], [5.94, 10.492, 19.726], [2.676, 3.846, 14.763], [-0.167, 2.101, 14.052], [9.018, 9.41, 11.642], [2.598, 8.144, 12.122], [8.193, 3.209, 16.036], [6.54, 9.133, 14.251], [10.138, 0.079, 14.911], [4.74, 5.018, 13.517], [-0.0, 7.134, 14.76], [4.188, 5.779, 15.756], [6.517, 5.197, 17.08], [4.488, 7.387, 13.749], [8.208, 1.206, 12.167], [0.285, 9.132, 13.412], [-0.197, 8.859, 16.435], [3.2, 5.502, 12.114], [8.449, 3.184, 13.539], [5.892, 7.775, 15.948]]}, "notes_on_the_results": {"known_limit": "Where our DFT code holds a lanthanide's 4f shell in the core, it uses pslibrary's PAW files with an added f projector. That projector was set by agreement with VASP, so a repeat in VASP isn't wholly independent. "}, "run_times": ["melt and quench of 2 cells with the learned potential PET-MAD, 64 runs (162 atoms): 2,756 to 5,917 s each on 4 vCPUs (AMD EPYC, Intel Xeon).", "r²SCAN relaxation in our DFT code, 128 runs (162 atoms): 117 to 657 s each on 16 vCPUs (AMD EPYC, Intel Xeon).", "HSE06 single point in our DFT code, 3 runs (162 atoms): 577 to 1,061 s each on 16 vCPUs (AMD EPYC, Intel Xeon)."]}